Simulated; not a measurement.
{"formula": "Cr2NiRh2", "space_group": "C2/m", "property": "plasma frequency and Fermi velocity", "method": {"name": "r²SCAN", "program": "The DFT code and BoltzTraP2 26.3.1", "known_error": "In our tests on 28 metals, its plasma frequencies missed the measured ones by 13% in the median and were mostly too high, most of all in the magnets Fe and FeSn, at 1.7 and 2.6 times the measured."}, "notes": ["BoltzTraP2 interpolated the bands from 2295 irreducible k-points. The sums over the Fermi surface are at 300 K, without spin–orbit coupling. The plasma frequency is Drude's, unscreened. All electrons are taken to have one mean free path λ, which isn't calculated. Correlations that make electrons heavier are left out.", "These are the figures of the magnetic order that is given, and can change much with that order.", "The remaining notes are on the crystal's structure and ground state.", "r²SCAN puts the magnetic metals Cr, Fe and Co too low in energy beside many of their compounds, so one that has been made can seem unstable, most of all where that element is among its competing phases.", "r²SCAN can give a metal moments that are too large, or that the real one lacks, and can choose the wrong order.", "r²SCAN's large moments on Cr made several metals' volumes over 5% too large in our tests."], "values": {"plasma_frequency_eV": 2.75, "rms_fermi_velocity_1e5_m_per_s": 2.48, "resistivity_times_mean_free_path_1e-16_ohm_m2": 17.5, "lowest_plasma_frequency_eV": 2.48, "highest_plasma_frequency_eV": 3.05, "resistivity_times_mean_free_path_along_best_axis_1e-16_ohm_m2": 14.9, "resistivity_times_mean_free_path_along_worst_axis_1e-16_ohm_m2": 21.5}, "structure": {"cell": {"a": 8.262, "b": 3.73, "c": 5.873, "beta": 134.45}, "sites": [["Cr", "4i", 0.2059, 0, 0.612], ["Ni", "2a", 0, 0, 0], ["Rh", "4i", 0.4061, 0, 0.2003]], "relaxed_in": "r²SCAN", "starting_structure": "a calculated one from the Alexandria database"}, "ground_state": {"method": "r²SCAN", "program": "dft", "energy_above_hull_meV_per_atom": 87, "magnetic_order": "antiferromagnetic"}, "notes_on_the_results": {"notes": ["The plasma frequency is 3.05 eV along b, 2.70 at 21° from c and 2.48 at 21° from the normal to the bc plane, with a root mean square of 2.75. On their own k-mesh, these sums have 0.61 states per eV and atom at the Fermi level.", "The resistivity times λ is 14.9 × 10⁻¹⁶ Ω m² along b, 17.2 at 10° from c and 21.5 at 10° from the normal to the bc plane, with a harmonic mean of 17.5."]}, "run_times": {"this_property": ["r²SCAN single point with band energies, 7 runs (5 atoms, 1,296 k-points, spin-polarised): from 18 s (bands at 765 k-points) to 59 s (bands at 320 k-points) on 16 vCPUs, summing to 4.0 min.", "BoltzTraP2, band interpolation and Boltzmann transport, 3 runs (5 atoms, 10 bands): from 8 s (328 irreducible k-points) to 33 s (2,295 irreducible k-points) on 4 vCPUs (AMD EPYC), summing to 50 s.", "Together these used 68 vCPU-minutes."]}}